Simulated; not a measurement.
{"material": "Hf0.5Zr0.5O2 with Sc on 12.5% of the cation sites and Nb on 12.5% of the cation sites, stress-free", "series": ["Hf0.5Zr0.5O2 with 4 X on cation sites and 4 Nb on cation sites, in a cell of 32 formula units, stress-free: the element X changes", "Hf0.5Zr0.5O2 with n Sc on cation sites and n Nb on cation sites, in a cell of 32 formula units, stress-free: the number n changes", "Fluorite oxides with 4 Sc on cation sites and 4 Nb on cation sites, in a cell of 32 formula units, stress-free: the host changes"], "method": "Plane-wave PAW DFT in our DFT code, with static nuclei, in a neutral periodic cell of 32 formula units, Hf12Zr12Sc4Nb4O64. Structures were searched with the learned potential PET-MAD, which also proposed the steps, and relaxed on r²SCAN+rVV10's forces at the k-point (¼, ¼, ¼). Values in r²SCAN, PBEsol and LDA are each relaxed again in that functional, on its own lattice, and HSE06's are single points on the r²SCAN+rVV10 structures. Energies, gaps and charges are taken on four k-points that include Γ, after a search for lower electronic states, which also tries spin in the main method, and in the others if the gap is narrow. A gap is between the last filled and the first empty level there, a defect's included. The smooth cutoff is centred at 570 eV, or 510 eV in HSE06. The cell's edges are free and its angles held. The polar phase's long axis is a, its polar and spacer layers alternate along b, and its polar axis is c. Space groups are those of the pure oxides. The starting state was tested for a plateau by relaxing its atoms further, towards 0.001 eV/Å, and then its cell if they moved, and any fall of over 0.5 meV per formula unit was kept. The reversed states and any minimum on a route weren't tested so. The cations are in one fixed quasi-random arrangement. Coordinations are Hoppe's effective ones, with their weighted bond lengths. The dopants' and vacancies' sites aren't searched again in the reversed state, so it can differ in energy. Uniform reversal is a climbing elastic band on which the rows of anions along c are held in step, as is the ions' net shift along a and b. The atoms are otherwise free. A barrier is its top over the starting state. That top wasn't tested for a second unstable direction, so a lower way may lie beside it. The polarisation is half the charge that a reversal moves along c, by Berry phases. Those phases, and the images' and the reversed state's energies, are at (¼, ¼, ¼). The steepest slope is the field along c at which the band's own path would run downhill throughout. Nothing is relaxed in a field, so it only estimates the intrinsic coercive field. Real films switch by nuclei and moving walls, at lower fields. The free path holds no atoms, and its barrier depends on the cell's size. It was searched with PET-MAD, on which its way between the saddles rests. The other methods have only the saddle that is highest in the main one.", "known_errors": ["The checks against measurements give mean differences, for r²SCAN+rVV10 unless another method is named. Our marks were set beforehand. A value's is in brackets, and changes between compositions or stresses have to be within 50% of their size, with 80% going the right way.", "The polarisation by the tetragonal route, against spontaneous ones inferred from Y-doped HfO2 films: 12% off on 3 values (mark 20%). This met our marks.", "That polarisation, against √3 times the remanent one of (111) HfO2 films with Ce, Y or Zr: 2.1 times as large on 5 values (mark 20%); the changes are 46% off; 2 of 2 go the right way. This missed our marks. A remanent value counts only the part of a film that is polar and switches.", "The steepest slope of a uniform reversal's energy against its polarisation, on the route where it's least, against the coercive fields along c of (111) HfO2 films with Ce, Y or Zr: 7.7 times as large on 5 values (mark 50%). This missed our marks. Films switch by nuclei and moving walls.", "Barriers have no measured values. Other dopants weren't checked, nor the effects of vacancies or strain.", "VASP's r²SCAN+rVV10 differs by 4% on 22 barriers (of 74 meV per formula unit on average).", "In undoped crystals, on 24 barriers (of 106 meV per formula unit on average), the differences from the RPA are 5% for r²SCAN+rVV10, 7% for r²SCAN, 5% for PBEsol, 9% for LDA and 12% for HSE06.", "The free path is searched twice, the second time harder, and the lower sound one is kept. ", "Our DFT code warns that the Berry phases' mesh is coarse, but 2×2×4 k-points changed 15 polarisations by 0.3% at most.", "Another quasi-random arrangement of the dopants changed 48 uniform barriers by 11% on average, and 37 meV per formula unit at most."], "starting_state": {"r²SCAN+rVV10": {"a_b_c_A": [5.233, 5.009, 5.042], "volume_per_cation_site_A3": 33.05, "by_element": {"Sc": {"coordination": 6.6, "bond_A": 2.152, "bader_charge_e": 2.13}, "Hf": {"coordination": 6.7, "bond_A": 2.129, "bader_charge_e": 2.73}, "Zr": {"coordination": 6.7, "bond_A": 2.139, "bader_charge_e": 2.69}, "Nb": {"coordination": 6.4, "bond_A": 2.04, "bader_charge_e": 2.88}, "O": {"coordination": 3.3, "bond_A": 2.12, "bader_charge_e": -1.33}}, "mean_anion_shifts_from_fluorite_A": {"tetragonal_along_a": 0.36, "polar_along_c": 0.287, "antipolar_along_c": 0.287}}, "gap_eV": {"r²SCAN+rVV10": 3.45, "HSE06": 4.54}}, "uniform_reversal": {"by the tetragonal structure": {"motion": "The threefold oxygens go back through their fluorite sites, and the same layers end polar.", "barrier_meV_per_formula_unit": {"r²SCAN+rVV10": 53.7, "r²SCAN": 52.0, "PBEsol": 52.7, "HSE06": 48.0}, "polarisation_uC_per_cm2": {"r²SCAN+rVV10": 55.1, "r²SCAN": 52.5, "PBEsol": 55.6, "LDA": 58.2}, "steepest_slope_as_a_field_there_and_back_MV_per_cm": {"r²SCAN+rVV10": [11.9, 12.8], "r²SCAN": [11.0, 12.5], "PBEsol": [12.3, 13.2]}, "reversed_state's_energy_meV_per_formula_unit": {"r²SCAN+rVV10": -1.6, "r²SCAN": -1.4, "PBEsol": -1.3, "LDA": -1.7}, "no_field": "In LDA the band takes another way, or is too irregular for one.", "r²SCAN+rVV10": {"tetragonal_minimum": "yes", "anions'_mean_travel_against_the_cations_A": 0.574, "effective_charge_of_an_anion_over_that_travel_e": -1.98, "images": {"charge_switched_uC_per_cm2": [0.0, 7.6, 15.5, 23.9, 34.0, 42.9, 53.9, 65.7, 76.0, 85.5, 94.0, 102.0, 110.2], "energy_meV_per_formula_unit": [0.0, 7.8, 26.0, 44.0, 51.6, 47.5, 42.1, 48.1, 53.8, 46.3, 27.1, 7.1, -1.6], "largest_force_left_eV_per_A": 0.04}}, "top": {"r²SCAN+rVV10": {"a_b_c_A": [5.215, 5.052, 5.052], "volume_per_cation_site_A3": 33.27, "by_element": {"Sc": {"coordination": 6.1, "bond_A": 2.139, "bader_charge_e": 2.14}, "Hf": {"coordination": 6.4, "bond_A": 2.123, "bader_charge_e": 2.73}, "Zr": {"coordination": 6.4, "bond_A": 2.135, "bader_charge_e": 2.69}, "Nb": {"coordination": 4.9, "bond_A": 1.964, "bader_charge_e": 2.86}, "O": {"coordination": 3.1, "bond_A": 2.105, "bader_charge_e": -1.33}}, "mean_anion_shifts_from_fluorite_A": {"tetragonal_along_a": 0.314, "polar_along_c": -0.104, "antipolar_along_c": -0.089}}, "gap_eV": {"r²SCAN+rVV10": 3.67, "HSE06": 4.78}}}, "with the layers changing roles": {"motion": "The spacer layers turn polar as the polar ones turn into spacers. Halfway is the Pbcn structure, or the tetragonal one where the antipolar shift vanishes.", "barrier_meV_per_formula_unit": {"r²SCAN+rVV10": 77.1, "r²SCAN": 51.8, "PBEsol": 77.7, "HSE06": 37.5}, "HSE06_along_the_band": {"about": "The r²SCAN+rVV10 top is image 8, where the start is 0. HSE06 was run on each inner image whose r²SCAN+rVV10 energy over the start is positive and exceeds 80% of HSE06's at that top, and its highest counts as its top. Its own path wasn't relaxed.", "energy_by_image_meV_per_formula_unit": {"2": 20.0, "3": 29.1, "4": 22.2, "5": 1.8, "6": -13.5, "7": 5.7, "8": 32.2, "9": 37.5, "10": 26.3}}, "another_way": "In r²SCAN+rVV10 this band keeps an antipolar shift halfway, as the Pbcn structure does. A second band to the same state, begun by the tetragonal structure, has a barrier of 56.8 meV per formula unit. So this route's other values aren't for the lowest way to that state.", "polarisation_uC_per_cm2": {"r²SCAN+rVV10": 54.8, "r²SCAN": 52.2, "PBEsol": 55.3, "LDA": 58.0}, "steepest_slope_as_a_field_there_and_back_MV_per_cm": {"r²SCAN+rVV10": [13.2, 13.5], "r²SCAN": [15.2, 12.1], "PBEsol": [13.1, 13.5]}, "reversed_state's_energy_meV_per_formula_unit": {"r²SCAN+rVV10": 1.9, "r²SCAN": 2.2, "PBEsol": 2.0, "LDA": 1.7}, "no_field": "In LDA the band takes another way, or is too irregular for one.", "antipolar_shift_near_halfway_A": {"r²SCAN+rVV10": 0.39, "r²SCAN": 0.39, "PBEsol": 0.39, "LDA": 0.01}, "r²SCAN+rVV10": {"anions'_mean_travel_against_the_cations_A": 0.574, "effective_charge_of_an_anion_over_that_travel_e": -1.97, "images": {"charge_switched_uC_per_cm2": [0.0, 10.8, 21.9, 32.1, 41.2, 48.7, 53.8, 58.6, 67.9, 76.4, 86.7, 98.6, 109.6], "energy_meV_per_formula_unit": [0.0, 12.6, 41.2, 64.1, 71.5, 65.2, 59.6, 67.8, 77.3, 70.0, 45.8, 14.7, 1.9], "largest_force_left_eV_per_A": 0.04}}, "top": {"r²SCAN+rVV10": {"a_b_c_A": [5.503, 4.992, 5.108], "volume_per_cation_site_A3": 35.09, "by_element": {"Sc": {"coordination": 5.8, "bond_A": 2.115, "bader_charge_e": 2.14}, "Hf": {"coordination": 5.7, "bond_A": 2.08, "bader_charge_e": 2.73}, "Zr": {"coordination": 5.8, "bond_A": 2.096, "bader_charge_e": 2.7}, "Nb": {"coordination": 5.4, "bond_A": 1.978, "bader_charge_e": 2.89}, "O": {"coordination": 2.8, "bond_A": 2.074, "bader_charge_e": -1.33}}, "mean_anion_shifts_from_fluorite_A": {"tetragonal_along_a": 0.484, "polar_along_c": -0.08, "antipolar_along_c": 0.303}}, "gap_eV": {"r²SCAN+rVV10": 3.87, "HSE06": 4.97}}}, "across the cation planes": {"motion": "The threefold oxygens go on through a plane of cations, by the Pbcm structure. That moves charge the opposite way to the other two routes.", "barrier_meV_per_formula_unit": {"r²SCAN+rVV10": 132.4, "r²SCAN": 143.8, "PBEsol": 133.9, "LDA": 131.8, "HSE06": 160.5}, "polarisation_uC_per_cm2": {"r²SCAN+rVV10": 67.3, "r²SCAN": 68.9, "PBEsol": 66.9, "LDA": 66.4}, "steepest_slope_as_a_field_there_and_back_MV_per_cm": {"r²SCAN+rVV10": [15.8, 15.3], "r²SCAN": [16.6, 16.0], "PBEsol": [16.5, 15.8], "LDA": [16.7, 16.2]}, "reversed_state's_energy_meV_per_formula_unit": {"r²SCAN+rVV10": 1.2, "r²SCAN": 1.5, "PBEsol": 1.2, "LDA": 0.7}, "r²SCAN+rVV10": {"anions'_mean_travel_against_the_cations_A": 0.688, "effective_charge_of_an_anion_over_that_travel_e": -2.02, "images": {"charge_switched_uC_per_cm2": [0.0, 8.7, 19.8, 33.1, 48.7, 67.0, 84.4, 100.5, 114.3, 125.6, 134.5], "energy_meV_per_formula_unit": [0.0, 8.8, 37.4, 80.4, 117.7, 132.3, 118.3, 81.2, 38.5, 1.2], "largest_force_left_eV_per_A": 0.04}}, "top": {"r²SCAN+rVV10": {"a_b_c_A": [5.249, 4.949, 4.98], "volume_per_cation_site_A3": 32.34, "by_element": {"Sc": {"coordination": 5.8, "bond_A": 2.116, "bader_charge_e": 2.12}, "Hf": {"coordination": 6.4, "bond_A": 2.124, "bader_charge_e": 2.72}, "Zr": {"coordination": 6.2, "bond_A": 2.126, "bader_charge_e": 2.68}, "Nb": {"coordination": 5.9, "bond_A": 2.009, "bader_charge_e": 2.86}, "O": {"coordination": 3.1, "bond_A": 2.093, "bader_charge_e": -1.32}}, "mean_anion_shifts_from_fluorite_A": {"tetragonal_along_a": 0.365, "polar_along_c": 0.619, "antipolar_along_c": 0.62}}, "gap_eV": {"r²SCAN+rVV10": 3.5, "HSE06": 4.54}}}}, "easiest_uniform_route": {"r²SCAN+rVV10": "by the tetragonal structure", "r²SCAN": "with the layers changing roles or by the tetragonal structure (within 2 meV)", "PBEsol": "by the tetragonal structure", "HSE06": "with the layers changing roles", "note": "r²SCAN+rVV10 counts the second band with the layers changing roles. The other methods have only the first bands."}, "lowest_free_path_found": {"search": "PET-MAD relaxed 14 paths, towards 3 reversed states. The one that was kept, by its r²SCAN+rVV10 top, began as the route by the tetragonal structure, taken as a moving front. It has 2 high summits in PET-MAD, of which r²SCAN+rVV10 refined 1. No path began from the second, lower band with the layers changing roles, which might have led to a lower one.", "barrier_meV_per_formula_unit": {"r²SCAN+rVV10": 48.6, "r²SCAN": 44.4, "PBEsol": 46.8, "LDA": 48.5, "HSE06": 41.1}, "r²SCAN+rVV10": {"barrier_eV_per_cell": 1.56, "barrier_over_the_lowest_uniform_one": 0.91, "rows_of_oxygen_at_the_top": {"under a fifth of the way": 2, "on their way": 6, "over four fifths of the way": 0}}, "top": {"r²SCAN+rVV10": {"a_b_c_A": [5.218, 5.05, 5.054], "volume_per_cation_site_A3": 33.3, "by_element": {"Sc": {"coordination": 6.2, "bond_A": 2.146, "bader_charge_e": 2.14}, "Hf": {"coordination": 6.4, "bond_A": 2.126, "bader_charge_e": 2.73}, "Zr": {"coordination": 6.5, "bond_A": 2.138, "bader_charge_e": 2.69}, "Nb": {"coordination": 5.0, "bond_A": 1.967, "bader_charge_e": 2.86}, "O": {"coordination": 3.1, "bond_A": 2.108, "bader_charge_e": -1.33}}, "mean_anion_shifts_from_fluorite_A": {"tetragonal_along_a": 0.315, "polar_along_c": 0.108, "antipolar_along_c": 0.09}}, "gap_eV": {"r²SCAN+rVV10": 3.62, "HSE06": 4.72}}}, "changes": {"from": "Hf0.5Zr0.5O2, stress-free", "the barrier to uniform reversal by the tetragonal structure, in meV per formula unit": {"r²SCAN+rVV10": -8.5, "r²SCAN": -9.1, "PBEsol": -6.5, "HSE06": -11.4, "methods_agree_on_the_sign": "yes among these, but there is no value in LDA"}, "the barrier to uniform reversal with the layers changing roles, in meV per formula unit": {"r²SCAN+rVV10": -21.2, "r²SCAN": -18.3, "PBEsol": -19.6, "HSE06": -16.8, "methods_agree_on_the_sign": "yes among these, but there is no value in LDA"}, "the barrier to uniform reversal across the cation planes, in meV per formula unit": {"r²SCAN+rVV10": -15.8, "r²SCAN": -18.0, "PBEsol": -18.5, "LDA": -16.5, "HSE06": -21.0, "methods_agree_on_the_sign": "yes"}, "the barrier on the lowest free path found, in meV per formula unit": {"methods_agree_on_the_sign": "yes", "note": "The two paths lead to different reversed states, by different routes, which the methods can rank differently."}, "the polarisation that reverses by the tetragonal structure, in μC/cm²": {"r²SCAN+rVV10": 1.3, "r²SCAN": 0.5, "PBEsol": 1.1, "LDA": 1.5, "methods_agree_on_the_sign": "yes"}, "the polarisation that reverses across the cation planes, in μC/cm²": {"r²SCAN+rVV10": 0.0, "r²SCAN": 0.4, "PBEsol": -0.1, "LDA": -0.3, "methods_agree_on_the_sign": "too close to tell"}}, "r²SCAN+rVV10_structure_at_the_top_by_the_tetragonal_structure": {"cell_A": [[10.431, 0.0, 0.0], [0.0, 10.104, 0.0], [0.0, 0.0, 10.104]], "fractional_positions": {"Sc": "0.9913 0.0043 0.0287; 0.5094 0.2486 0.2745; 0.4932 0.4990 0.5201; 0.7457 0.7559 0.0252", "Hf": "0.9857 0.0035 0.5259; 0.0070 0.2441 0.7853; 0.9962 0.5030 0.5296; 0.0106 0.7550 0.2657; 0.2421 0.2415 0.5312; 0.2383 0.7521 0.5230; 0.5096 0.2487 0.7662; 0.4920 0.5012 0.0224; 0.5059 0.7495 0.2762; 0.7596 0.0066 0.7840; 0.7421 0.2481 0.0301; 0.7452 0.2468 0.5235", "Zr": "0.9990 0.2425 0.2770; 0.9981 0.4998 0.0315; 0.0097 0.7497 0.7800; 0.2590 0.0062 0.2731; 0.2551 0.0028 0.7747; 0.2459 0.2398 0.0277; 0.2542 0.4950 0.7731; 0.2496 0.7459 0.0263; 0.5005 0.0059 0.0272; 0.4961 0.0042 0.5218; 0.7538 0.9948 0.2701; 0.7461 0.7491 0.5242", "Nb": "0.2595 0.4970 0.2817; 0.5042 0.7425 0.7746; 0.7511 0.5084 0.2735; 0.7603 0.5090 0.7779", "O": "0.1431 0.1189 0.1521; 0.1015 0.1231 0.4036; 0.1412 0.1159 0.6502; 0.1084 0.1156 0.9004; 0.0886 0.3629 0.1420; 0.1673 0.3737 0.3880; 0.0909 0.3645 0.6405; 0.1584 0.3621 0.8883; 0.1591 0.6152 0.1574; 0.0950 0.6203 0.3992; 0.1516 0.6174 0.6481; 0.1023 0.6168 0.9053; 0.0990 0.8593 0.1224; 0.1572 0.8667 0.3761; 0.0840 0.8594 0.6243; 0.1708 0.8526 0.8700; 0.3952 0.1387 0.1476; 0.3522 0.1329 0.4020; 0.3937 0.1359 0.6489; 0.3582 0.1217 0.9008; 0.3286 0.4043 0.1261; 0.4122 0.4010 0.3632; 0.3413 0.3880 0.6272; 0.4116 0.3797 0.8811; 0.4060 0.6411 0.1396; 0.3414 0.6351 0.3869; 0.4051 0.6430 0.6453; 0.3539 0.6267 0.8915; 0.3474 0.8934 0.1256; 0.4077 0.8860 0.3793; 0.3333 0.8953 0.6223; 0.4182 0.8753 0.8741; 0.6448 0.1136 0.1481; 0.6047 0.1309 0.4069; 0.6459 0.1113 0.6529; 0.6076 0.1335 0.9025; 0.5853 0.3559 0.1165; 0.6705 0.3722 0.3697; 0.5896 0.3523 0.6160; 0.6663 0.3791 0.8733; 0.6530 0.6079 0.1471; 0.6019 0.6238 0.3968; 0.6567 0.6111 0.6552; 0.5973 0.6261 0.8933; 0.5994 0.8638 0.1397; 0.6517 0.8730 0.3930; 0.5802 0.8484 0.6352; 0.6577 0.8732 0.8862; 0.8878 0.1368 0.1493; 0.8507 0.1158 0.4015; 0.8954 0.1428 0.6474; 0.8560 0.1379 0.8999; 0.8356 0.3876 0.1493; 0.9120 0.3649 0.4083; 0.8346 0.3969 0.6457; 0.9092 0.3854 0.8925; 0.9020 0.6255 0.1557; 0.8433 0.6102 0.4017; 0.9007 0.6383 0.6461; 0.8486 0.6287 0.8948; 0.8528 0.8803 0.1398; 0.9038 0.8665 0.3922; 0.8307 0.8974 0.6298; 0.9124 0.8899 0.8783"}}, "notes_on_the_results": {"doubts": ["In LDA the band by the tetragonal structure settled on another way than in r²SCAN+rVV10, so its top (59.1 meV per formula unit) isn't counted as this route's barrier.", "In LDA the band with the layers changing roles settled on another way than in r²SCAN+rVV10, so its top (57.2 meV per formula unit) isn't counted as this route's barrier."]}, "run_times": ["tighter r²SCAN+rVV10 relaxations of the phases in our DFT code, 15 runs (96 atoms): 54 to 296 s each on 8 vCPUs (AMD EPYC, Intel Xeon).", "one route's r²SCAN+rVV10 relaxations and elastic bands in our DFT code, with starts and steps from PET-MAD, 4 runs (96 atoms): 698 to 2,077 s each on 8 vCPUs (AMD EPYC, Intel Xeon).", "a search for paths with PET-MAD, and its r²SCAN+rVV10 saddles in our DFT code, 2 runs (96 atoms): 880 to 1,331 s each on 16 vCPUs (Intel Xeon, Intel Xeon 6975P-C).", "r²SCAN+rVV10 single points in our DFT code, with a search for lower electronic states and Bader charges (96 atoms): 2,171 s on 16 vCPUs (Intel Xeon).", "the phases, bands and saddle relaxed again in r²SCAN, in our DFT code, with steps from PET-MAD (96 atoms): 2,189 s on 8 vCPUs (Intel Xeon).", "tighter r²SCAN relaxations of the phases in our DFT code (96 atoms): 861 s on 8 vCPUs (Intel Xeon).", "r²SCAN single points in our DFT code, with a search for lower electronic states (96 atoms): 345 s on 16 vCPUs (AMD EPYC).", "the phases, bands and saddle relaxed again in PBEsol, in our DFT code, with steps from PET-MAD (96 atoms): 1,446 s on 8 vCPUs (Intel Xeon).", "tighter PBEsol relaxations of the phases in our DFT code (96 atoms): 362 s on 8 vCPUs (Intel Xeon).", "PBEsol single points in our DFT code, with a search for lower electronic states (96 atoms): 242 s on 16 vCPUs (AMD EPYC).", "the phases, bands and saddle relaxed again in LDA, in our DFT code, with steps from PET-MAD (96 atoms): 2,991 s on 8 vCPUs (AMD EPYC).", "tighter LDA relaxations of the phases in our DFT code (96 atoms): 496 s on 8 vCPUs (Intel Xeon).", "LDA single points in our DFT code, with a search for lower electronic states (96 atoms): 110 s on 16 vCPUs (AMD EPYC).", "HSE06 single points in our DFT code, with a search for lower electronic states, 2 runs (96 atoms): 76 to 78 s each on one H100.", "r²SCAN+rVV10 single points in our DFT code, with a search for lower electronic states and Berry phases (96 atoms): 974 s on 16 vCPUs (AMD EPYC).", "r²SCAN single points in our DFT code, with a search for lower electronic states and Berry phases (96 atoms): 1,643 s on 16 vCPUs (AMD EPYC 9755).", "PBEsol single points in our DFT code, with a search for lower electronic states and Berry phases (96 atoms): 528 s on 16 vCPUs (Intel Xeon).", "LDA single points in our DFT code, with a search for lower electronic states and Berry phases (96 atoms): 278 s on 16 vCPUs (AMD EPYC).", "r²SCAN+rVV10 single points in our DFT code, with a search for lower electronic states, 3 runs (96 atoms): 142 to 183 s each on 16 vCPUs (AMD EPYC, Intel Xeon 6975P-C)."]}